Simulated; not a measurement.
{"formula": "V2AlN", "space_group": "P6_3/mmc", "property": "Bader charges", "method": {"name": "r²SCAN, with Bader's analysis of the density", "program": "our DFT code", "known_error": "In our tests on over 100 crystals, our DFT code's and VASP's mean charges of an element differed by 0.01 e in the median, and by about 0.3 e at most, in perchlorates, where our DFT code's match a calculation with all the electrons."}, "notes": ["A Bader charge is not an oxidation state: in a salt it's usually smaller, and in an alloy it also counts how the atoms share the space.", "Our own script averages the atoms' charges, and gives any maximum of the density on a bond between two like atoms of a non-metal or metalloid to those atoms.", "Electrons between the atoms, as in an electride, count as an atom's unless the density has a maximum there."], "caution": "The crystal's structure or ground state is in some doubt; see the notes after the results.", "values": {"mean_charges_e": {"V": 0.93, "Al": -0.16, "N": -1.69}, "mean_basin_volumes_Å3": {"V": 10.7, "Al": 15.7, "N": 9.5}}, "structure": {"cell": {"a": 2.85, "c": 13.263}, "sites": [["V", "4f", "1/3", "2/3", 0.5863], ["Al", "2c", "1/3", "2/3", 0.25], ["N", "2a", 0, 0, 0]], "relaxed_in": "r²SCAN", "starting_structure": "a calculated one, made by putting other elements into a structure from the Materials Project or the Crystallography Open Database and relaxing it with the learned potential PET-OMat"}, "ground_state": {"method": "r²SCAN", "program": "our DFT code", "energy_above_hull_meV_per_atom": 40, "magnetic_order": "antiferromagnetic"}, "notes_on_the_results": {"notes": ["The remaining notes are on the crystal's structure and ground state.", "DFT often gives a metal weak moments that the real one lacks, so this one's may not be real.", "In its magnetic order, a distortion strains the crystal by up to 0.4%, which is averaged out in the structure that is given."]}, "run_times": {"this_property": ["Our DFT code, r²SCAN single point with Bader charges, 2 runs (16 atoms, 600 k-points, spin-polarised): 37 to 60 s each on 16 vCPUs (AMD EPYC)."]}}